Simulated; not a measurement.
{"formula": "Ca2Mg5Si8O22(OH)2", "space_group": "C2/m", "property": "relaxed structure and ground state", "method": {"name": "r²SCAN+D4", "program": "dft", "in_general": "The crystal is relaxed with density functional theory in a plane-wave PAW code, using r²SCAN+D4, with spin. That is r²SCAN, a meta-GGA functional, with the D4 correction for dispersion forces. DFT starts from a learned potential's guess (PET-MAD or PET-OMat) where that lies near the starting structure, and from the starting structure too where the guess goes far. A few collinear magnetic orders are tried wherever a moment survives, and the relaxation keeps the starting symmetry unless such an order lowers it. All this is at 0 K, for perfectly ordered crystals, without zero-point energy, spin–orbit coupling or a Hubbard U. D4 adds an attraction between pairs of atoms, whose strength goes by their elements, their numbers of neighbours and their estimated charges, and a term for triples. For many elements the pairs' strength can change abruptly with the number of neighbours, which put steps of up to 40 meV per atom in the energies of their measured crystals as we scaled the cells. Such steps turned up with Be, Na, Mg, K, Ca, Cr, Mn, Fe, Co, Ni, Rb, Sr, Tc, Ru, Pd, In, Sn, Cs, Ba, Eu, Re, Os, Tl and Pb, though seldom with some of them. Smaller ones, of up to about 7 meV per atom, also turned up with some of the other elements, most often Mo and W."}, "notes": ["The dispersion term of r²SCAN+D4 can change abruptly with an atom's number of neighbours. As we scaled measured crystals' cells, this put steps of up to 29 meV per atom in the energies of some with Mg, and of up to 25 meV per atom in the energies of some with Ca. We didn't check this crystal or its elements' references for such a step. One could make its cell and energy wrong."], "values": {"volume_Å3_per_atom": 10.94, "density_g_per_cm3": 3.01, "formation_energy_eV_per_atom": -3.033, "band_gap_eV": 5.83, "least_direct_gap_eV": 5.83, "magnetic_order": "none"}, "structure": {"cell": {"a": 9.798, "b": 17.985, "c": 5.265, "beta": 104.83}, "sites": [["Ca", "4g", 0, 0.2777, 0], ["Mg", "2c", 0, 0, 0.5], ["Mg", "4g", 0, 0.0876, 0], ["Mg", "4h", 0, 0.1759, 0.5], ["H", "4i", 0.2124, 0, 0.2669], ["Si", "8j", 0.2114, 0.3284, 0.6952], ["Si", "8j", 0.2188, 0.4158, 0.2024], ["O", "4i", 0.1111, 0, 0.2162], ["O", "4i", 0.3393, 0, 0.7895], ["O", "8j", 0.112, 0.0858, 0.718], ["O", "8j", 0.1183, 0.1712, 0.2242], ["O", "8j", 0.1349, 0.2512, 0.7093], ["O", "8j", 0.1523, 0.3645, 0.3976], ["O", "8j", 0.1551, 0.382, 0.9079]], "relaxed_in": "r²SCAN+D4", "starting_structure": "a measured one from the Crystallography Open Database", "before_relaxation": {"space_group": "C2/m", "cell": {"a": 9.836, "b": 18.045, "c": 5.275, "beta": 104.75}, "sites": [["Ca", "4g", 0, 0.278, 0], ["Mg", "2c", 0, 0, 0.5], ["Mg", "4g", 0, 0.0878, 0], ["Mg", "4h", 0, 0.1765, 0.5], ["H", "4i", 0.196, 0, 0.264], ["Si", "8j", 0.2116, 0.3289, 0.6953], ["Si", "8j", 0.2194, 0.4161, 0.2028], ["O", "4i", 0.1085, 0, 0.2155], ["O", "4i", 0.3377, 0, 0.7928], ["O", "8j", 0.1119, 0.0857, 0.718], ["O", "8j", 0.1187, 0.1709, 0.2244], ["O", "8j", 0.1351, 0.2519, 0.7069], ["O", "8j", 0.1534, 0.3656, 0.3995], ["O", "8j", 0.156, 0.3812, 0.9109]]}}, "measured": ["Measured at an unlisted temperature: a = 9.836 Å, b = 18.045 Å, c = 5.275 Å and β = 104.75° (Merli et al., American Mineralogist 85, 532, 2000; COD 9002334). The relaxed volume is 0.9% smaller. In the measured cell, the relaxed fractional coordinates put every atom but H within 0.03 Å of its measured place, and every H within 0.16 Å. A measured place of H is often rough, above all where it was found with X-rays, which hardly see H and put it too near the atom that it is bonded to."], "notes_on_the_results": {"notes": ["Relaxed Ca₂Mg₅Si₈O₂₂(OH)₂: space group C2/m, 41 atoms in the primitive cell, 10.94 Å³ per atom, 3.01 g/cm³", "Neighbours: Ca has 8 O at 2.31 to 2.73 Å. Mg1, Mg2 and Mg3 have 6 O at 2.01 to 2.12 Å [MgO₆ octahedron, angles 80 to 97°]. H has 1 O at 0.96 Å, and faces 1 O at 2.71 Å (O–H···O 117°). Si1 and Si2 have 4 O at 1.59 to 1.67 Å [SiO₄ tetrahedron, angles 103 to 117°]. O1 has 1 H at 0.96 Å and 3 Mg (1 at 2.06 and 2 at 2.08 Å). O2 has 2 Si at 1.62 Å (138° apart). O3 has 1 Si at 1.60 Å and 3 Mg (2 at 2.06 and 1 at 2.12 Å). O4 has 1 Si at 1.61 Å, 2 Mg at 2.07 and 2.08 Å and 1 Ca at 2.39 Å. O5 has 1 Si at 1.59 Å, 1 Mg at 2.01 Å and 1 Ca at 2.31 Å. O6 and O7 have 2 Si at 1.63 to 1.67 Å (136 to 138° apart) and 1 Ca at 2.54 to 2.73 Å. The shortest Si–Si distance is 3.03 Å, Ca–Si 3.07 Å, Mg–Mg 3.07 Å, Mg–Si 3.18 Å and Ca–Mg 3.21 Å.", "Formation energy: −3.033 eV per atom, from fcc Ca (space group Fm-3m), hcp Mg (space group P6_3/mmc), H₂ molecules, Si (space group Fd-3m) and O₂ molecules.", "Magnetism: no moments survive from a start with parallel spins.", "Band gap (r²SCAN+D4): 5.83 eV, direct, at Γ. The valence bands are as high at the zone-boundary point k = (0, 1, 0), to within 0.01 eV. Here k is in the reciprocal axes of the conventional cell."]}, "run_times": {"this_calculation": ["The learned potential PET-MAD, first guess at the structure, which DFT may not use (41 atoms): 13 s on 4 vCPUs (AMD EPYC).", "r²SCAN+D4 single point, 2 runs (41 atoms): 13 s (24 k-points, spin-polarised) and 25 s (105 k-points) on 16 vCPUs (Intel Xeon).", "r²SCAN+D4 relaxation (41 atoms, 24 k-points, 6 steps): 12 s on 16 vCPUs (Intel Xeon).", "r²SCAN+D4 single point with band energies, 2 runs (41 atoms, 24 k-points): 13 s (bands at 19 k-points) and 17 s (bands at 81 k-points) on 16 vCPUs.", "Together these used 22 vCPU-minutes."]}}